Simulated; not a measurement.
{"formula": "YAgSeS", "space_group": "Cmm2", "property": "lattice thermal conductivity", "of": {"temperature_K": 600}, "method": {"name": "the phonons' Boltzmann equation with three-phonon, four-phonon and isotope scattering, and wave-like tunnelling between branches, on forces from r²SCAN", "program": "The DFT code, phono3py 4.13 and FourPhonon 1.3, with our own scripts for the force constants", "known_error": "In our tests near 300 K, some in PBEsol, crystals that were too anharmonic for this method or had imaginary modes came out at 0.3 to 4 times the measured value."}, "notes": ["Se and S are ordered here on sites with like surroundings, over which a real sample may mix them at random. The conductivity is the ordered model's. Scattering by disorder is left out, so the disordered alloy's may be several times lower, above all where it mixes unlike masses.", "Wavevectors q are in the reciprocal axes of the conventional cell.", "The remaining notes are on the crystal's structure and ground state.", "r²SCAN puts Cu's and Ag's filled d levels too high, so such a compound's gap is typically 0.6 to 1.1 eV too narrow, and can close."], "caution": "Some of these results are doubtful; see the notes after them.", "values": {"conductivity_W_per_m_K": null}, "structure": {"cell": {"a": 9.187, "b": 9.682, "c": 4.173}, "sites": [["Ag", "4c", 0.25, 0.25, 0], ["Y", "2a", 0, 0, 0.1797], ["Y", "2b", 0, 0.5, 0.7296], ["Se", "4e", 0, 0.2032, 0.6828], ["S", "4d", 0.3008, 0, 0.2236]], "relaxed_in": "r²SCAN", "starting_structure": "a calculated one from the Open Quantum Materials Database"}, "ground_state": {"method": "r²SCAN", "program": "dft", "energy_above_hull_meV_per_atom": 21, "magnetic_order": "none"}, "notes_on_the_results": {"notes": ["The conductivity isn't settled, since in displacements as large as thermal motion's at 600 K the cubic forces are 33.0% of the harmonic ones, and we trust force constants of the lattice at rest only up to 30%. The fitted force constants give no imaginary phonon.", "Its phonons' widths are on average 9.8% of their frequencies, where we trust this perturbation theory only up to 8%. The solution itself came to 0.88 W/(m K), as a mean over directions. That and the figures below may be far off, and count as no values. In our tests, crystals that were too anharmonic mostly came out at 0.4 to 0.9 times their measured conductivities, but CuI at 4 times. The force constants were fitted to the forces in 178 randomly displaced supercells, with Born charges found by perturbation theory with r²SCAN.", "By direction, the solution came to 0.94 W/(m K) along a, 0.89 along b and 0.83 along c.", "The heat capacity is 1.76 MJ/(m³ K). In displacements as large as classical thermal motion's, the cubic forces are 33% of the harmonic ones. The strongest bonds set that figure, which says little of a loosely held atom. Over all the modes, most of which carry little heat, the phonons' widths are on average 9.8% of their frequencies. Four-phonon collisions make 25% of the scattering of those that carry the heat.", "Half of the heat is carried by phonons below 32 cm⁻¹, and nine tenths below 144, in a spectrum that reaches 311. Half is carried by free paths of over 8.4 nm, in modes that hold 0.63% of the heat capacity. Half is carried by phonons that are faster than 2.0 km/s, and half by those that live longer than 4.4 ps. These medians follow whichever modes still carry the heat, so more scattering can raise them.", "By frequency, in steps of 25 cm⁻¹ from zero, the shares of the heat are 39, 25, 8, 7, 9, 3, 3, 2 and 0%, with 5% above 225. By branch, counted from the lowest at each wavevector, the first 6 carry 23, 24, 15, 7, 2 and 1%, and the other 18 together 29%.", "These are the 8 modes with the largest shares of the heat on this mesh of 1,470 wavevectors, each with its number of equivalent wavevectors, its frequency, speed and lifetime, and their joint share: branch 1 at q = (0, 0, 1/15), ×2, 12 cm⁻¹, 2.1 km/s, 81 ps, 3.5%; branch 2 at q = (1/7, 0, 0), ×2, 11 cm⁻¹, 2.1 km/s, 82 ps, 3.3%; branch 3 at q = (0, 0, 1/15), ×2, 21 cm⁻¹, 3.8 km/s, 21 ps, 2.9%; branch 2 at q = (0, 1/7, 0), ×2, 12 cm⁻¹, 2.3 km/s, 52 ps, 2.3%; branch 1 at q = (1/7, 1/7, 0), ×4, 16 cm⁻¹, 2.1 km/s, 34 ps, 2.3%; branch 2 at q = (0, 0, 1/15), ×2, 12 cm⁻¹, 2.3 km/s, 45 ps, 2.2%; branch 2 at q = (1/7, 0, 1/15), ×4, 17 cm⁻¹, 2.1 km/s, 28 ps, 2.0%; branch 1 at q = (1/7, 1/7, 1/15), ×8, 18 cm⁻¹, 2.0 km/s, 19 ps, 2.0%. The modes nearest Γ also stand for the longer waves that the mesh misses, so their shares, and those of the lowest frequencies, depend on the mesh. The four-phonon rates are sampled at random, so the lifetime and share of a mode that is scattered mostly that way can be far off.", "It would be 27% higher without four-phonon scattering, the same with one isotope of each element, and the same by relaxation times, which treat every collision as resisting the flow. Tunnelling between modes gives 29% of it, or 0.25 W/(m K), which is left out of the shares of the heat above. Our own correction for the longest sound waves, which phono3py's mesh samples poorly, gives 10% of the conductivity. In grains of 100 nm, whose walls scatter every phonon, it is 0.75 W/(m K), or 85% as much. That includes 0.26 W/(m K) of tunnelling, which was calculated again with the walls' scattering added to the modes' widths. Of the heat in those grains, tunnelling aside, half is carried below 44 cm⁻¹ and nine tenths below 163, and the lowest three branches carry 52%. With tunnelling, the conductivity within such a grain is 0.81 W/(m K) along a, 0.78 along b and 0.67 along c. Tunnelling isn't calculated again for the mean values without four-phonon scattering and with one isotope of each element, but is held at 0.25 W/(m K).", "By the fitted force constants, the lowest optical mode at Γ is 34 cm⁻¹, moving the atoms mostly along c, with 89% of its kinetic energy on Ag; and the lowest mode of the waves that double the cell, at q = (0, 0, 1/2), is 32 cm⁻¹, moving the atoms mostly along c, with 92% of its kinetic energy on Ag. Under 40 cm⁻¹ the fit can be off by tens of cm⁻¹, and can hide a weak instability. A mode can be low because its atoms are heavy, so these shares needn't show which atom is held most loosely.", "At 600 K its phonons are strongly damped. Heat then also shifts their frequencies, which is left out, and can change the value by a third or more.", "A separate calculation of its harmonic spectrum, by frozen waves, found no imaginary mode at its own wavevectors."]}, "run_times": {"this_property": ["Drawing of randomly displaced supercells: 1 s on 4 vCPUs (AMD EPYC).", "r²SCAN single point, 128 runs: from 6 s (40 atoms, 8 k-points) to 27 s (40 atoms, 3×3×3 k-mesh) on 16 vCPUs, summing to 24 min.", "r²SCAN single point, 54 runs: from 17 s (24 atoms, 12 k-points) to 35 s (24 atoms, 18 k-points) on 4 vCPUs, summing to 22 min.", "r²SCAN DFPT permittivity and Born charges with their ground state (8 atoms, 128 k-points, further k-points of its own for the field's response): 31 s on 16 vCPUs (AMD EPYC).", "phono3py and FourPhonon, phonon Boltzmann transport with three-phonon scattering and randomly sampled four-phonon processes, after a fit of force constants to given forces (8 atoms, 1,470 three-phonon q-points): 4.6 min on 16 vCPUs (Intel Xeon).", "Together these used 9.1 vCPU-hours."]}}